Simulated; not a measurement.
{"film": "amorphous In–Ga–Zn oxide (In:Ga:Zn = 3:2:1)", "defect": "an oxygen vacancy", "series": "Oxygen vacancies in amorphous In–Ga–Zn oxide (In:Ga:Zn = 3:2:1), from site to site", "method": "Plane-wave PAW DFT in our DFT code, at the one k-point (¼, ¼, ¼) and at the film's own fixed lattice. r²SCAN found the structures, with the middle of a smooth cutoff at 330 eV in the searches and then at 540 eV. HSE06, DD-PBE0 and HISS are single points at those structures, at 510 eV. DD-PBE0 has 1/ε∞ = 0.267 of exact exchange, by the film's calculated ε∞, and HISS is a double range-separated hybrid. An even number of electrons was relaxed without spin, and then tested for a lower magnetic state in r²SCAN, but in the hybrids only at saddles with a narrow gap. \"HSE06, relaxed\" is no single point, but has each structure converged again in HSE06. At each charge DFT relaxed starting structures about the site, and for a full shell that stayed there a learned potential proposed more. The lowest form at the site was taken, which needn't be the lowest in the cell. Where hops were searched, it then settled, step by step, into any lower minimum that it reaches with its electrons kept, either over less than 0.2 eV or, if that minimum is no hop away, by a way no higher than its lowest hop. Values are for the settled form unless they say otherwise. A vacancy lies at that O site of the perfect film which is left over when all O are matched to those by the least movement, so it can move while trapped electrons stay on some of the same metals. An ionised one often settles at another site, and its main level then includes that move. Annealing, which wasn't done, would let an ionised one find lower sites and the glass close up further about it, and so raise its levels. A formation energy has the Fermi level at the conduction edge, counts O from ½O₂ and H from ½H₂ at rest, and has Kumagai and Oba's correction for a charge's images. A level (q/q′) is the Fermi level at which those charges tie. Levels are counted from the same method's conduction edge in the perfect cell, with its atoms at rest, so a negative one is in the gap and a positive one in the band. That edge is at Γ, from a 2×2×2 mesh. Electrons that spread over more than a quarter of the atoms are the band's, and give no value. Atoms' shares and charges, lengths and harmonic wavenumbers are r²SCAN's. A free energy adds the ideal gas and three modes for each atom that comes or goes, and no other change in the film's vibrations or edges. To see whether the glass itself had relaxed, each full shell's form was undone, with any missing O put back in the best of up to 25 holes. A form one hop away wasn't, and may include such a gain. It's the end of one of the lowest few hops, and others may end lower. In, Ga and Zn count as bonded to O within 2.65, 2.35 and 2.5 Å, and to H within 2.45, 2.2 and 2.25. A bond to O is broken or made if it passes that by 0.15 Å on both sides. Coordinates are in Å from the O, the vacant site, the H or the middle of two H.", "film's_making": "The film is modelled by 8 cubic, periodic and stoichiometric cells of 174 atoms, with no surface and no hydrogen of their own. A learned potential cooled each from a melt, at 10 K/ps from 1,900 to 700 K, at no pressure. r²SCAN relaxed the cells to zero pressure, though a cube keeps a shear stress of about 1 GPa, and aged them: it put a vacancy (neutral, and +2) or a proton at each O, or a hydride beside each metal atom, relaxed, undid that and relaxed again, and kept any form that was over 0.04 eV lower with no O–O or metal–metal bond. A wider search can still find lower ones. A sputtered or ALD film isn't made so, and its structure may differ.", "known_errors": "At 34 sites r²SCAN's search was repeated with twice the effort and another seed. Of their 60 forms, 49 kept their energy within 0.05 eV. Seven came out lower, by up to 0.4 eV (about 30% of r²SCAN's gap), and four higher, by up to 0.75. Forms in five compositions were relaxed again in cells eight times as large, in r²SCAN at the lower cutoff and with no new search. Some bare vacancies then gave their electrons to the band, and fell by 0.4 to 1.5 eV (30% of r²SCAN's gap or more), so the small cell can hold forms that a film wouldn't. They were all three neutral ones whose filled level lay within 0.3 eV of the conduction edge, three of 13 from there to 0.7, and seven of nine at +1 within 0.6, but none of 13 deeper forms. With electrons kept at the defect, 39 levels moved by 0.05 eV (root mean square; 4% of that gap), and 81 formation energies by 0.06, but 20 others, in which more than five atoms move over 0.5 Å, by 0.18 (15%). At the same structures, 16 r²SCAN levels differed in VASP by 0.04 eV, and 40 formation energies by 0.07 (root mean squares; 3 and 5% of the gap). From each method's conduction edge, 29 levels lay on average 0.57 eV higher in r²SCAN than in the RPA with G₀W₀'s edge, and 0.40 higher in HSE06 (19 and 14% of G₀W₀'s gap). DD-PBE0's and HISS's differed from the RPA's by 2 and 5% of it (root mean squares), though their gaps are 17% wider. Where the ionised vacancy barely stays at its site, how far it settles depends on the search. ", "lab_check": "We found no measured thermodynamic level or formation energy of this defect in an amorphous film, so those and their trends with composition are unchecked. In crystalline ZnO, each method makes the vacancy deep, with no stable +1 charge, as is observed. Its filled level's depth there was 32% (1.0 eV) less than its absorption peak's energy in HSE06, which misses our bar of 0.8 eV, and 9 to 11% less in DD-PBE0 and HISS. With no bar set, 53 neutral vacancies' filled levels in amorphous InGaZnO₄ were compared with the mean optical depths of states in two sorts of transistor, which were put down to vacancies only by comparison with DFT. On average HSE06's were 17 and 31% too shallow, DD-PBE0's 36 and 13% too deep, and HISS's within 15%. HSE06's gap of amorphous InGaZnO₄ is 21% under measured ones, and DD-PBE0's and HISS's are 8 to 9% over.", "cell": {"atoms": "In36 Ga24 Zn12 O102", "side_Å": 13.07, "film's_density_g/cm³": 6.15}, "site": "cell 1, site 157 (In2GaZn), an O that was chosen at random, apart from its cell's others", "that_O_in_the_perfect_film": {"its_metals_(and_how_many_O_each_has)": "Ga at 1.88 Å (4 O), Zn at 1.98 Å (4 O), In at 2.36 Å (5 O), In at 2.58 Å (5 O)", "Bader_charge_e": -1.29, "electron's_potential_energy_over_the_mean_at_O_eV": -0.31, "atoms_within_3.5_Å_xyz": "O 0.00 0.00 0.00; Ga -1.65 0.82 0.38; Zn 0.67 0.31 -1.84; In -0.10 -2.24 0.74; In 1.91 1.43 0.99; O 2.28 1.43 -1.04; O -1.98 0.74 2.19; O -1.92 2.31 -0.69; O -1.58 -0.64 -2.61; O 1.79 -2.02 1.56; O -2.10 -2.33 0.36; O 1.13 1.05 2.78; O -0.60 -1.72 2.73; O -3.33 0.08 -0.11; O 1.25 -1.27 -2.88; O -0.01 1.64 -3.09"}, "cell's_gap_eV": {"r²SCAN": 1.32, "HSE06": 2.41, "DD-PBE0": 3.26, "HISS": 3.31, "HSE06, relaxed": 2.5}, "calculated_static_permittivity_in_the_correction": 14.0, "charges": [{"charge": "+2", "starting_structures": "29, of which 7 went to another place or bonding", "film's_change": {"furthest_move": "O by 1.27 Å", "move_over_0.5_Å": "9 O, 2 Ga, 5 In and 1 Zn", "bonds_broken": "4 In–O and 1 Ga–O", "bonds_made": "6 In–O, 1 Ga–O and 2 Zn–O"}, "atoms_within_3.5_Å_xyz": "Zn 0.99 0.48 -2.27; O -1.32 -0.72 -2.23; In -0.17 -2.76 0.62; Ga -2.35 1.51 0.51; O 2.24 1.49 -1.07; O 1.31 1.04 2.39; O -1.86 0.80 2.13; O 1.63 -2.12 1.39; O -0.65 -1.85 2.61; O -2.21 2.11 -1.22; In 2.65 1.73 0.99; O 1.43 -1.32 -2.89; O -2.18 -2.71 0.29", "formation_energy_eV": {"r²SCAN": 3.95, "HSE06": 4.05, "DD-PBE0": 4.8, "HISS": 5.05, "HSE06, relaxed": 4.15}, "of_which_the_images'_correction_in_r²SCAN_eV": 0.36, "a_lower_form_one_hop_away": {"hop": "the vacancy moves", "barrier_in_r²SCAN_eV": 0.72, "formation_energy_eV": {"r²SCAN": 2.45, "HSE06": 2.48, "DD-PBE0": 3.24, "HISS": 3.42, "HSE06, relaxed": 2.59}}}, {"charge": "+1", "starting_structures": "7, of which 2 gave electrons to the conduction band", "trapped_electrons": {"of_the_highest_filled_level": "Ga with 3 O has 34% (and gains 0.50 e), Zn with 4 O has 4% (and gains 0.05 e), In with 4 O has 4% (and gains 0.08 e)", "closest_of_those_metals": "Ga–Zn at 3.86 Å, against 3.25 in the perfect film"}, "film's_change": {"furthest_move": "Zn by 0.61 Å", "move_over_0.5_Å": "1 Zn", "bonds_made": "1 Zn–O"}, "trapped_electrons'_Kohn–Sham_level_eV": {"r²SCAN": -0.46, "HSE06": -0.88, "DD-PBE0": -1.64, "HISS": -1.34, "HSE06, relaxed": -1.0}, "formation_energy_eV": {"r²SCAN": 4.49, "HSE06": 4.48, "DD-PBE0": 4.88, "HISS": 5.14, "HSE06, relaxed": 4.55}, "of_which_the_images'_correction_in_r²SCAN_eV": 0.11}, {"charge": "0", "starting_structures": "35, of which 3 gave electrons to the conduction band", "trapped_electrons": {"of_the_highest_filled_level": "Ga with 3 O has 22% (and gains 0.71 e), Zn with 4 O has 19% (and gains 0.41 e)", "closest_of_those_metals": "Ga–Zn at 2.70 Å, against 3.25 in the perfect film"}, "film's_change": {"furthest_move": "In by 0.43 Å"}, "atoms_within_3.5_Å_xyz": "Zn 0.39 0.29 -1.61; Ga -1.53 0.78 0.23; In -0.11 -2.53 0.71; O 2.23 1.40 -1.02; O -1.99 0.70 2.08; In 2.25 1.68 1.01; O 1.21 1.05 2.62; O 1.76 -2.07 1.47; O -1.60 -0.67 -2.64; O -2.01 2.37 -0.70; O -2.10 -2.38 0.34; O -0.58 -1.77 2.67; O 1.20 -1.18 -2.80; O -3.30 0.08 -0.16; O -0.06 1.62 -3.04", "trapped_electrons'_Kohn–Sham_level_eV": {"r²SCAN": -0.84, "HSE06": -1.4, "DD-PBE0": -2.18, "HISS": -1.9, "HSE06, relaxed": -1.47}, "formation_energy_eV": {"r²SCAN": 4.28, "HSE06": 4.05, "DD-PBE0": 4.09, "HISS": 4.47, "HSE06, relaxed": 4.07}}], "level_(+2/0)_from_the_conduction_edge_eV": {"r²SCAN": 0.17, "HSE06": 0.0, "DD-PBE0": -0.35, "HISS": -0.29, "HSE06, relaxed": -0.04}, "that_level_with_the_lower_forms_one_hop_away_eV": {"r²SCAN": 0.92, "HSE06": 0.78, "DD-PBE0": 0.43, "HISS": 0.53, "HSE06, relaxed": 0.74}, "stable_charge_at_the_conduction_edge,_before_any_hop": {"r²SCAN": "+2", "HSE06": "+2", "DD-PBE0": "0", "HISS": "0", "HSE06, relaxed": "0"}, "those_methods_agree_on_it": false, "levels_with_every_charge_at_the_chosen_site_eV": {"(+2/+1)": {"r²SCAN": 0.54, "HSE06": 0.43, "DD-PBE0": 0.08, "HISS": 0.09, "HSE06, relaxed": 0.4}, "(+1/0)": {"r²SCAN": -0.2, "HSE06": -0.43, "DD-PBE0": -0.78, "HISS": -0.67, "HSE06, relaxed": -0.48}}, "correlation_energy_U_there,_the_second_electron's_level_less_the_first's_eV": {"r²SCAN": -0.74, "HSE06": -0.86, "DD-PBE0": -0.86, "HISS": -0.76, "HSE06, relaxed": -0.88}, "notes": ["At charge +2, the film doesn't go back once the defect is undone, but in r²SCAN stays 0.29 eV over where it began.", "At charge +1, in r²SCAN, the highest filled level lies over the conduction edge or within 0.6 eV of it, so in a larger cell the band may take its electrons.", "In DD-PBE0, HISS and relaxed HSE06, the other charge is the stable one after that hop."], "note_on_the_runs": "A run of rough relaxations has up to four, with the time of all and the steps of the longest.", "run_times": ["rough r²SCAN relaxations of a search, in our DFT code, 29 runs (173 to 174 atoms): 78 to 802 s each on 8 vCPUs (AMD EPYC, Intel Xeon).", "relaxations with a learned potential, and not DFT, 2 runs (173 atoms): 5 s each on one shared H100.", "r²SCAN relaxation and single point, in our DFT code, 4 runs (173 to 174 atoms): 158 to 265 s each on 8 vCPUs (AMD EPYC).", "single points in HSE06, DD-PBE0, HISS, with the search for lower states, in our DFT code, 4 runs (173 to 174 atoms): 37 to 100 s each on one H200.", "HSE06 relaxation and single point, in our DFT code, 4 runs (173 to 174 atoms): 20 to 42 s each on one H200.", "rough r²SCAN relaxations of a search, in our DFT code, 4 runs (173 atoms): 285 to 410 s each on 4 vCPUs (AMD EPYC).", "the molecule O₂ in each method, in our DFT code (2 atoms): 291 s on 8 vCPUs (AMD EPYC).", "r²SCAN force constants by finite differences, in our DFT code (174 atoms): 288 s on 8 vCPUs (AMD EPYC).", "rough r²SCAN relaxations of a search, in our DFT code (174 atoms): 8 s on one H200.", "r²SCAN relaxation and single point, in our DFT code (174 atoms): 12 s on one H200.", "single points in r²SCAN, HSE06, DD-PBE0, HISS, with the search for lower states, in our DFT code (174 atoms): 121 s on one H200.", "single points in HSE06, with the search for lower states, in our DFT code (174 atoms): 51 s on one H200."]}